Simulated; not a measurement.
{"formula": "SrCaSb2As2", "space_group": "Pm", "property": "optical response and colour of a metal", "method": {"name": "r²SCAN+rVV10", "program": "dft", "known_error": "In our tests on 21 metals, its reflectance near 633 nm missed the measured one by 4 percentage points in the median, but by 19 to 28 in copper, TiN and AuAl₂, and in an earlier test by 38 in VN."}, "notes": ["The spectrum is that of independent particles, without local fields or spin–orbit coupling. The free electrons' damping isn't calculated, but taken as 0.1 eV. The transitions between bands are smeared by 0.1 eV, and their lifetimes, which would smooth peaks and dips, are left out.", "The lowest plasmon is taken as the first energy at which ε₁ rises through zero with an ε₂ under 2, or under 5 if that zero is sharp. The strongest peak of energy loss can lie far higher. Over 8 eV ε₁ often grazes zero, so the plasmon can be many eV wide, and another zero could have counted. Its energy hasn't been tested against measurement."], "values": {"unscreened_plasma_energy_of_free_electrons_eV": 3.03, "least_unscreened_plasma_energy_over_polarisations_eV": 1.35, "polarisation_of_plasmon_and_onset": "in the direction in which the crystal conducts best", "lowest_plasmon_eV": 13.67, "interband_onset_eV": null, "reflectance_percent": {"450 nm": 46, "550 nm": 53, "633 nm": 57, "650 nm": 58}, "permittivity_at_633_nm": {"ε1": -7.6, "ε2": 14}, "dip_in_reflectance": {"wavelength_nm": 400, "reflectance_percent": 39}, "interband_ε2": {"0.5 eV": 51, "0.75 eV": 32, "1 eV": 31, "1.25 eV": 28, "1.5 eV": 30, "2 eV": 13, "3 eV": 7.7, "5 eV": 8.4}, "plasmonic_quality_−ε1/ε2_at_633_nm": 0.56, "colour_CIELAB": {"L*": 78, "a*": 0, "b*": 8, "C*": 8}, "sunlight_absorbed_by_an_opaque_piece_percent": 47, "daylight_through_a_10_nm_film_percent": 36, "width_of_hyperbolic_range_eV": 0.14, "absorption_of_a_small_sphere_in_water_um2_per_um3": {"400 to 700 nm": 18, "700 to 1350 nm": 3.4}, "mean_interband_ε2_from_800_to_2500_nm": 33}, "structure": {"cell": {"a": 4.391, "b": 4.234, "c": 8.996, "beta": 102.86}, "sites": [["Sr", "1a", 0, 0, 0], ["Ca", "1b", 0.1766, 0.5, 0.3923], ["Sb", "1a", 0.3685, 0, 0.7016], ["Sb", "1b", 0.7999, 0.5, 0.6718], ["As", "1a", 0.6284, 0, 0.2881], ["As", "1b", 0.5605, 0.5, 0.129]], "relaxed_in": "r²SCAN+rVV10", "starting_structure": "a calculated one from the Open Quantum Materials Database"}, "ground_state": {"method": "r²SCAN+rVV10", "program": "dft", "energy_above_hull_meV_per_atom": 31, "magnetic_order": "none"}, "notes_on_the_results": {"notes": ["A reflectance is a flat surface's at normal incidence, and the colour is that of its mirror reflection in daylight. They and ε are means over polarisations. The film is free-standing, and the sunlight is AM1.5G. The sphere is far smaller than the wavelength, and a value for a range is a mean over photon energy. The dip is the lowest clear local minimum from 390 to 750 nm, and its place is only rough.", "The crystal is so anisotropic that the film is calculated from the whole tensor of ε, and not from its mean. The film's value is the daylight that passes through flat grains which are much wider than the wavelength, averaged over all their orientations, for unpolarised light that falls face on. A single crystal 10 nm thick would pass 25 to 48%, depending on its orientation. A film whose grains are far smaller than its thickness would pass 36%, by Bruggeman's effective medium. We haven't tested either model of the grains against a measured film, and grains of a size between them can give a value outside both.", "The free electrons' plasma energy is 3.03 eV (4.1 along b, 2.9 along a and 1.3 perpendicular to the ab plane). The plasmon is given for light polarised in the direction in which the crystal conducts best. With the transitions between bands, the lowest plasmon lies at 13.67 eV, where that polarisation's ε₁ rises through zero and ε₂, with the free electrons' part, is 0.29.", "Up to 8 eV, the mean ε₂ of the transitions between bands has a local peak of 10 at 3.6 eV. For light polarised in the direction in which the crystal conducts best, the ε₂ of the transitions between bands is already over 1 at 0.3 eV, the lowest energy that is looked at, so no onset is given. A clear window, in which it stays under 1 just above the plasmon, is looked for only where the plasmon lies under 5 eV.", "At 633 nm, by axis, ε is −18 + 21i along b, −13 + 15i along a and 8.2 + 5.0i perpendicular to the ab plane. Depending on the polarisation, the reflectance runs from 28 to 74%, a contrast of 46 points.", "Between 0.5 and 5 eV, a small sphere of it in water absorbs with its most prominent peak at 2.86 eV, where its cross-section for each volume is 30 μm² per μm³ and ε is −1.6 + 4.9i for the polarisation that absorbs most. By 5 eV that cross-section has risen further, to 56. The sphere's plasmon needs ε₁ near −3.5 and a small ε₂.", "From 2.11 eV to 2.25 eV the crystal is hyperbolic: ε₁ is negative for one polarisation and positive for another, and in both larger in size than ε₂. The loss matters least at 2.16 eV, where ε is −15 + 15i along b and 8.2 + 4.0i perpendicular to the ab plane. Its lower end is set by the negative ε₁, and just beyond it ε is −16 + 17i along b. Its upper end is set by the negative ε₁, and just beyond it ε is −13 + 13i along b."]}, "run_times": {"this_property": ["r²SCAN+rVV10 single point with independent-particle optics (6 atoms, 360 k-points, 180-point k-mesh for the optics, 97 bands, k·p interpolation between the k-points): 99 s on 4 vCPUs (AMD EPYC)."]}}